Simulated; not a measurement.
{"formula": "BaPd(PO4)2", "space_group": "C2/m", "property": "band gap", "method": {"name": "HSE06, without phonons or spin–orbit coupling, but for the values that name the coupling", "program": "dft", "known_error": "We have no test on such crystals, and in our tests on nine compounds of Pd, Pt or Ir without moments, none an oxide, fluoride or chloride, HSE06 missed the measured gap by 0.3 eV on average, either way."}, "notes": ["If this gap lies between the filled and the empty d levels of Pd, excitations within that shell can absorb light far below it.", "HSE06's band edges were sought on its k-mesh, at points where the ground state's bands lie at or near their edges, and where its own levels pointed to a narrower gap. So a place that symmetry doesn't fix is usually taken from those bands, and is only rough.", "Coordinates of k are in the reciprocal axes of the conventional cell."], "values": {"band_gap_eV": 2.61, "gap_type": "indirect", "valence_top_at": "zone-boundary point k = (1, 0, 0)", "conduction_bottom_at": "zone-boundary point k = (0.5, 0.5, 0)", "least_direct_gap_eV": 3.0, "least_direct_gap_at": "near k = (0.26, 0.49, −0.42)", "band_gap_with_spin_orbit_eV": 2.62}, "structure": {"cell": {"a": 7.972, "b": 5.216, "c": 7.779, "beta": 95.59}, "sites": [["Ba", "2a", 0, 0, 0], ["Pd", "2c", 0, 0, 0.5], ["P", "4i", 0.3747, 0, 0.6963], ["O", "4i", 0.2471, 0, 0.5371], ["O", "4i", 0.3152, 0, 0.8753], ["O", "8j", 0.0098, 0.2577, 0.3118]], "relaxed_in": "r²SCAN", "starting_structure": "a calculated one from the Open Quantum Materials Database"}, "ground_state": {"method": "r²SCAN", "program": "dft", "energy_above_hull_meV_per_atom": 2, "band_gap_eV": 1.29, "magnetic_order": "none"}, "notes_on_the_results": {"notes": ["The gap with spin–orbit coupling is HSE06's, plus the 0.01 eV that the coupling adds to the gap in r²SCAN on this structure."]}, "run_times": {"this_property": ["HSE06 single point with band energies (12 atoms, 108 k-points, bands at 9 k-points): 29 s on 16 vCPUs (AMD EPYC).", "r²SCAN+SOC single point with band energies (12 atoms, 64 k-points, with a search for the band edges over many further k-points): 13 s on 16 vCPUs (AMD EPYC).", "Together these used 11 vCPU-minutes.", "Of these, the runs added for a study of the band edges with spin–orbit coupling (methods run: r²SCAN+SOC) used 3.5 vCPU-minutes.", "A calculation may also rest on runs that weren't added for it."]}}